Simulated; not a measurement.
{"formula": "BaSrCu2Ge2", "space_group": "P-3m1", "property": "orbital make-up of the electronic states", "method": {"name": "r²SCAN, with Löwdin's projections of the states", "program": "our DFT code", "known_error": "In our tests on 61 crystals, our DFT code and VASP agreed within 0.05 eV on a centre and 1 point on a share nine times in ten, but another choice of orbitals often changes a share by 10 to 60% of itself, and typically moves a centre by 0.1 eV, or by 0.3 for an early metal's d and 0.7 for a metal's p."}, "notes": ["Our DFT code projects the states on free atoms' orbitals, made orthogonal by Löwdin's method, and our own script averages over energy, so counts and shares are approximate.", "A shell's centre is the mean energy of the middle 80% of its filled states, over all its element's atoms, and its marks are the means around their 10% and 90% points. Its count includes its share of the bonds, so a formally empty shell has one too.", "Energies are from the Fermi level, and states are counted down to −12 eV, or −17 for Ba 5p, Ge 4s and Ge 4p. A shell may have gaps between its marks, so its centre is a mean and needn't be a level. Weight in a distant band can pull a mark far out, and the centre too.", "Densities of states are of both spins, and are converged to about 5%, except beside narrow peaks and in dips. Those at the Fermi level are averaged over about 0.1 eV, so beside a steep edge they take in its tail.", "The rest of the states lies in shells that aren't named, such as most elements' outer s, or in no orbital, as between the atoms. Most metals' empty p shells aren't projected on, so their neighbours' counts and shares take in part of that weight.", "The empty d shells of Ba and Sr are projected on for the shares, and not for the counts.", "The d shells of Ba and Sr are wide enough to take in part of the neighbours' states, so their weight at the Fermi level can be too high.", "These states are calculated without spin–orbit coupling, which would split Ba 5p."], "structure": {"cell": {"a": 4.22, "c": 9.58}, "sites": [["Ba", "1a", 0, 0, 0], ["Sr", "1b", 0, 0, 0.5], ["Cu", "2d", "1/3", "2/3", 0.2623], ["Ge", "2d", "1/3", "2/3", 0.7407]], "relaxed_in": "r²SCAN", "starting_structure": "a calculated one from the Alexandria database"}, "values": {"filled_shells": {"Ba 5p": {"electrons_per_atom": 6.0, "centre_eV": -13.38, "lower_mark_eV": -13.7, "upper_mark_eV": -12.9}, "Cu 3d": {"electrons_per_atom": 9.7, "centre_eV": -2.84, "lower_mark_eV": -3.4, "upper_mark_eV": -2.2}, "Ge 4s": {"electrons_per_atom": 1.7, "centre_eV": -8.02, "lower_mark_eV": -8.7, "upper_mark_eV": -4.2}, "Ge 4p": {"electrons_per_atom": 3.8, "centre_eV": -1.69, "lower_mark_eV": -3.9, "upper_mark_eV": -0.2}}, "states_at_the_fermi_level_per_eV_per_atom": 0.83, "mean_states_per_eV_per_atom_in_ranges_from_the_fermi_level": {"−1.5 to 0 eV": 0.69, "−0.3 to 0 eV": 0.86, "0 to 0.3 eV": 0.44, "0 to 1.5 eV": 0.38}, "shares_at_the_fermi_level_percent": {"Ge 4p": 61, "Cu 3d": 11, "Sr 4d": 11, "Ba 5d": 8, "Ge 4s": 1, "the rest": 7}, "states_at_the_fermi_level_per_eV_per_atom_of_its_element": {"Ba 5d": 0.42, "Sr 4d": 0.53, "Cu 3d": 0.28, "Ge 4s": 0.027, "Ge 4p": 1.53}}, "ground_state": {"method": "r²SCAN", "program": "our DFT code", "energy_above_hull_meV_per_atom": 46, "magnetic_order": "none"}, "notes_on_the_results": {"notes": ["Within 1.5 eV of the Fermi level the density of states, per eV and atom and averaged over about 0.1 eV, is highest (1.04) at −0.45 eV. It stays above half of that from −1.23 to +0.13 eV. Within 1.5 eV of the Fermi level it is lowest (0.23) at +0.45 eV."]}, "run_times": {"this_property": ["Our DFT code, r²SCAN single point with density of states, 2 runs (6 atoms, 400 k-points, 2,268-point k-mesh for the density of states): 13 s each on 16 vCPUs (AMD EPYC).", "Of these, the runs added for the analysis of the shells (methods run: r²SCAN) used 3.5 vCPU-minutes.", "Of these, the runs added for the analysis of the Fermi level (methods run: r²SCAN) used 3.5 vCPU-minutes.", "A calculation may also rest on runs that weren't added for it."]}}